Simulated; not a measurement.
{"series": "Guests put into the same voids of amorphous W₂C, in which only the guest changes", "guest": "Bi", "host": "amorphous W₂C", "what": "One extra Bi atom, put in turn into each cell's roomiest void and the roomiest that lies 4.5 Å or more from that, and the lowest way that was found out of the place in which it comes to rest. That can be the site of a host atom, which it has pushed away. These are single hops, often uphill or with neighbours moving too, and not a path across the film.", "method": "Plane-wave PAW DFT in our DFT code, in neutral cells at the host's own lattice, with a Gaussian smearing of 0.1 eV and no vibrational terms. r²SCAN relaxed the atoms to about 0.025 eV/Å, and ran climbing-image elastic bands to 0.06, at the one k-point (¼, ¼, ¼) and without the program's default test that a top has only one unstable direction. Its energies are single points with a search for lower electronic states, on a shifted 2×2×2 mesh, with a smooth cutoff centred on 510 eV, and are extrapolated to no smearing. PBEsol and RPBE have the same structures, scaled to the host's volume in that functional, with no relaxation or search of their own, so a very low barrier can come out negative. They start from r²SCAN's state, or for a foreign guest from V to Ni afresh, with a moment on it.", "search": "The learned potential PET-MAD-S 1.6 let the guest fall, up to six times, to any lower state that it found within 2 Å or behind a barrier under 0.3 eV. It then pulled it in up to 16 directions until it rested in a well 2 Å or more away, and relaxed up to six of those paths. r²SCAN ran up to four of the lowest. From r²SCAN's start, another learned potential then made bands to up to 32 points around the guest, and r²SCAN ran up to three of the lowest. Where r²SCAN met a lower start, both searches proposed again from there, for up to six rounds in all. r²SCAN's lowest band from the last start that moves the guest 1.8 Å or more is given, with any that ends in a well preferred. In 1 of the voids a like guest's result pointed to a much lower path or site, so its path, or its whole structure with this guest in its place, was tried too, with more rounds from any lower start. ", "definitions": "The solution energy is the cell's with the guest, less the host's and that of an atom of the guest's element. Where the host relaxed to a lower state once the guest was taken out, that state is the reference (host_settled_by_eV). The barrier is the path's top over its start, and the top over the element is the sum of those two. Any settling of the glass along the path counts in its top and end. Where the guest's resting place includes the chief moves of a still lower state, which the same cell reached once a guest was taken out in another run, that one is the reference (host_settled_in_another_run_by_eV). An element's reference is its crystal, relaxed in each functional: rhombohedral Bi. A rate is (kT/h) exp(−barrier/kT), with that prefactor assumed, for a guest that is already at the start. It ignores the hop back, and so is no rate of diffusion. Neighbours lie within 0.45 Å of the sum of the two covalent radii. Charges and volumes are Bader's, and are null where the program warned of unstable basins at or beside the guest, and for Be, whose charges proved erratic. Moments are Hirshfeld's, and in a host that is otherwise no magnet a small one on the cell alone may be an artefact. atoms_near lists those within 3.6 Å of the guest, by their x, y and z from it in Å. band is at the one k-point, and gives each image's distance of the guest from its start in Å, and its energy in eV. Of the other bands, an unfinished one was usually stopped as too high, so its top is no saddle, and one to no well ends under 0.05 eV below its top. band's_warnings are the program's own codes. estimated_change_at_a_relaxed_volume_eV comes from the pressures and the bulk modulus, and isn't included in any value.", "lab_check": "This missed its check. It rests on three loose measurements of Cu's activation energy, with a mark of 25% on average. The last probably includes the energy of solution, and our mean top over the element is 58% under it. We found no value that we could use for amorphous Ta–N, Ta–Si–N, Ti–Si–N, W–N or a carbide. In 32 scored cases in metallic glasses the same barrier was on average 53% off, and too low in all. So these single hops' barriers and rates shouldn't be taken for those of long-range diffusion. No solution energy was checked.", "known_errors": "Sites differ, so in nitrides and carbides a case's mean solution energy has a standard error of about 0.24 eV (34% of its typical size), and its mean barrier one of 0.23 eV (18%). In other hosts those are 0.16 eV (26%) and 0.18 eV (16%). A missed path leaves a barrier too high, and a missed site leaves a solution energy too high and usually its barrier too low. A settling of the glass that no run exposed counts as binding, and leaves a solution energy too low. The later rounds of the search lowered the first round's top by over 0.1 eV in 161 of 791 voids. In 5% of hops the motion across the top is chiefly the host's, so the barrier of the guest's own step may differ. In 15 cases, a search twice as hard from another seed moved 90 solution energies by a mean of 0.24 eV (31% of their mean size): 22 down and 14 up by over 0.1 eV, and at worst by 2.0. It moved 88 barriers by a mean of 0.29 eV (22% of their mean size): 22 down and 24 up by over 0.1 eV, and at worst by 2.5. It moved those 15 cases' mean barriers by a mean of 0.16 eV (12% of their mean size). Going from the one k-point to the mesh moved 1309 barriers of voids and vacancies by a mean of 0.05 eV (5% of their mean size), and a 3×3×3 mesh then moved 16 voids' barriers by a mean of 0.02 eV (1% of their mean size). VASP's r²SCAN, on the same structures, differed from 23 barriers by a mean of 0.005 eV (0.5% of their mean size). The test of a top's order left 13 voids' barriers unchanged, 12 of them in metallic glasses. Three more, in trial cells of nitrides, gave no comparison, as the repeat found a lower start. No larger cell was tried.", "the_host": {"cells": "3 periodic cells with no surface, chosen from four or five for a low energy and no strong Bragg peak, though so small a cell can be partly ordered or demixed. Learned potentials quenched them from the melt (NEP89, under 1 GPa, at about 200 and 800 K/ps). The learned PET-MAD-S 1.6 annealed each briefly and kept whichever of 510 or more local disturbances, swaps of unlike atoms among them, lowered it, and r²SCAN relaxed it to about zero stress. Such a glass can still settle further, and a deposited film can be more porous, less pure or crystalline.", "atoms_in_a_cell": {"C": 36, "W": 72}, "in_r²SCAN_without_spin": {"density_g_cm3": 16.52, "one_cell's_rough_bulk_modulus_GPa": 310, "states_at_the_Fermi_level_per_eV_and_atom": 0.44, "mean_Bader_charges_e": {"C": -1.6, "W": 0.8}}}, "over_the_voids": {"solution_energy_eV": {"count": 6, "mean": {"r²SCAN": 3.97, "PBEsol": 3.59, "RPBE": 3.81}, "r²SCAN's_range": [2.1, 4.81], "r²SCAN's_standard_error": 0.39, "methods'_agreement_beyond_0.05_eV": {"on_each_member's_sign": {"agree": 6, "disagree": 0}, "on_each_pair's_order": {"agree": 12, "disagree": 0, "too_close_to_tell": 3}}}, "barrier_eV": {"count": 6, "mean": {"r²SCAN": 2.14, "PBEsol": 2.28, "RPBE": 2.06}, "r²SCAN's_range": [1.0, 3.75], "r²SCAN's_standard_error": 0.44, "methods'_agreement_beyond_0.05_eV": {"on_each_member's_sign": {"agree": 6, "disagree": 0}, "on_each_pair's_order": {"agree": 14, "disagree": 0, "too_close_to_tell": 1}}}, "top_over_the_element_eV": {"count": 6, "mean": {"PBEsol": 5.87, "RPBE": 5.87}, "r²SCAN's_range": [5.15, 7.33], "r²SCAN's_standard_error": 0.33, "methods'_agreement_beyond_0.05_eV": {"on_each_member's_sign": {"agree": 6, "disagree": 0}, "on_each_pair's_order": {"agree": 14, "disagree": 1}}}}, "voids": [{"cell": 1, "took_the_site_of_a_host_atom": "W", "solution_energy_eV": {"r²SCAN": 4.81, "PBEsol": 4.38, "RPBE": 4.66}, "barrier_eV": {"r²SCAN": 1.9, "PBEsol": 2.05, "RPBE": 1.88}, "top_over_the_element_eV": {"r²SCAN": 6.71, "PBEsol": 6.42, "RPBE": 6.55}, "end_over_start_eV": {"r²SCAN": 0.73, "PBEsol": 1.08, "RPBE": 0.86}, "log10_of_the_hop's_rate_per_s": {"100 °C": {"r²SCAN": -12.8, "PBEsol": -14.7, "RPBE": -12.5, "spread": 2.2}, "400 °C": {"r²SCAN": -1.1, "PBEsol": -2.2, "RPBE": -0.9, "spread": 1.3}}, "in_r²SCAN": {"start's_distance_from_the_void_Å": 2.0, "at_the_start": {"neighbours": {"C": {"count": 1, "shortest_Å": 2.6, "mean_Å": 2.6}, "W": {"count": 10, "shortest_Å": 2.83, "mean_Å": 3.06}}, "charge_e": 0.05, "volume_Å³": 21.4, "moment_μB": 0.0, "atoms_near": "C -2.16 1.44 0.08; W 1.30 -1.36 -2.11; W 0.55 1.34 -2.52; W 1.88 2.24 0.22; W -1.12 1.99 1.89; C 2.17 -1.07 1.72; W -1.97 -1.70 1.45; W -2.88 -0.30 -0.88; W 3.06 -0.53 -0.08; W 1.34 -2.70 0.81; C 1.19 2.19 2.14; W -0.91 -2.98 -1.24; C -1.44 1.18 -2.81; W -1.00 3.19 -0.51; C -0.68 -3.42 0.84"}, "host_atoms_displaced_over_1_Å_at_the_start": {"C": 2, "W": 2}, "rise_in_the_cell's_pressure_on_insertion_GPa": 4.76, "estimated_change_at_a_relaxed_volume_eV": {"solution_energy": -0.31, "barrier": -0.05}, "at_the_top": {"neighbours": {"C": {"count": 2, "shortest_Å": 2.5, "mean_Å": 2.57}, "W": {"count": 11, "shortest_Å": 2.8, "mean_Å": 3.08}}, "charge_e": 0.39, "volume_Å³": 18.9, "moment_μB": 0.0, "atoms_near": "C 0.12 0.84 -2.35; C -0.27 -0.76 2.52; C -0.84 1.95 1.75; W 0.54 2.72 0.35; W 0.19 -1.31 -2.48; W 1.69 -1.31 1.88; W -1.14 -2.25 1.42; C -0.96 -2.48 -1.19; W 2.05 0.99 -1.84; W 0.80 1.13 2.70; W 2.58 -1.47 -0.71; W -1.87 1.16 -2.35; W -2.13 0.34 2.40; C -1.24 2.82 -0.99; W -2.51 2.37 0.59; W 3.16 1.38 0.82; W 0.72 -3.47 -0.31"}, "moving_most_across_the_top": "the guest", "at_the_end": {"neighbours": {"C": {"count": 1, "shortest_Å": 2.67, "mean_Å": 2.67}, "W": {"count": 9, "shortest_Å": 2.69, "mean_Å": 2.98}}, "charge_e": 0.17, "volume_Å³": 19.6, "moment_μB": 0.0}, "jump_Å": 3.02, "neighbours_left_behind": 9, "other_atoms_that_moved_over_1_Å": ["W 3.0", "W 2.2", "C 2.2", "C 1.3", "C 1.0"], "band": [[0.0, 0.0], [0.5, 1.47], [0.7, 1.07], [0.4, 0.67], [0.4, 0.57], [0.4, 1.05], [0.7, 1.42], [1.2, 1.63], [1.9, 1.78], [2.9, 1.15], [3.0, 0.6]], "moved_with_spin": false, "rise_in_the_cell's_pressure_from_start_to_top_GPa": 0.35}}, {"cell": 1, "took_the_site_of_a_host_atom": "W", "solution_energy_eV": {"r²SCAN": 4.24, "PBEsol": 3.83, "RPBE": 4.15}, "barrier_eV": {"r²SCAN": 3.09, "PBEsol": 3.18, "RPBE": 3.09}, "top_over_the_element_eV": {"r²SCAN": 7.33, "PBEsol": 7.01, "RPBE": 7.24}, "end_over_start_eV": {"r²SCAN": 0.44, "PBEsol": 0.53, "RPBE": 0.53}, "log10_of_the_hop's_rate_per_s": {"100 °C": {"r²SCAN": -28.9, "PBEsol": -30.0, "RPBE": -28.8, "spread": 1.2}, "400 °C": {"r²SCAN": -10.0, "PBEsol": -10.7, "RPBE": -10.0, "spread": 0.7}}, "host_settled_in_another_run_by_eV": {"r²SCAN": 0.63}, "in_r²SCAN": {"start's_distance_from_the_void_Å": 1.6, "at_the_start": {"neighbours": {"C": {"count": 1, "shortest_Å": 2.26, "mean_Å": 2.26}, "W": {"count": 10, "shortest_Å": 2.64, "mean_Å": 3.02}}, "charge_e": 0.23, "volume_Å³": 19.3, "moment_μB": 0.0}, "host_atoms_displaced_over_1_Å_at_the_start": {"C": 1, "W": 1}, "rise_in_the_cell's_pressure_on_insertion_GPa": 4.94, "estimated_change_at_a_relaxed_volume_eV": {"solution_energy": -0.31, "barrier": -0.1}, "at_the_top": {"neighbours": {"W": {"count": 9, "shortest_Å": 2.59, "mean_Å": 2.88}}, "charge_e": -0.23, "volume_Å³": 20.3, "moment_μB": 0.0, "atoms_near": "W 1.98 -1.41 0.88; W -1.24 1.66 -1.75; W -2.41 -0.80 -1.03; W 0.93 0.94 2.44; W -1.82 1.46 1.51; C -0.90 -0.26 2.63; W 0.05 -1.36 -2.45; W 0.51 2.87 0.48; C 1.89 -2.00 -1.26; W 1.53 1.60 -2.12; C 3.03 0.81 -0.79; C -1.30 -2.70 -1.34; C -3.03 1.39 -0.29; W 0.54 -3.40 -0.49"}, "moving_most_across_the_top": "W, 2.6 Å from the guest", "at_the_end": {"neighbours": {"W": {"count": 11, "shortest_Å": 2.74, "mean_Å": 3.03}}, "charge_e": 0.01, "volume_Å³": 20.0, "moment_μB": 0.0}, "jump_Å": 2.25, "neighbours_left_behind": 5, "other_atoms_that_moved_over_1_Å": ["W 3.1", "C 1.3", "W 1.1"], "band": [[0.0, 0.0], [0.1, 0.26], [0.2, 0.68], [0.7, 1.77], [1.5, 2.75], [2.0, 3.2], [2.2, 2.85], [2.2, 1.72], [2.2, 0.66], [2.2, 0.62], [2.2, 0.6]], "other_bands'_tops_eV": ["3.20", "5.89 (unfinished)"], "moved_with_spin": false, "rise_in_the_cell's_pressure_from_start_to_top_GPa": 0.71}}, {"cell": 2, "took_the_site_of_a_host_atom": "W", "solution_energy_eV": {"r²SCAN": 4.35, "PBEsol": 4.03, "RPBE": 4.12}, "barrier_eV": {"r²SCAN": 1.17, "PBEsol": 1.44, "RPBE": 1.09}, "top_over_the_element_eV": {"r²SCAN": 5.53, "PBEsol": 5.47, "RPBE": 5.21}, "end_over_start_eV": {"r²SCAN": 0.82, "PBEsol": 1.18, "RPBE": 0.84}, "log10_of_the_hop's_rate_per_s": {"100 °C": {"r²SCAN": -3.0, "PBEsol": -6.6, "RPBE": -1.9, "spread": 4.7}, "400 °C": {"r²SCAN": 4.4, "PBEsol": 2.3, "RPBE": 5.0, "spread": 2.7}}, "in_r²SCAN": {"start's_distance_from_the_void_Å": 2.6, "at_the_start": {"neighbours": {"C": {"count": 3, "shortest_Å": 2.44, "mean_Å": 2.5}, "W": {"count": 10, "shortest_Å": 2.71, "mean_Å": 3.08}}, "charge_e": 0.62, "volume_Å³": 17.6, "moment_μB": 0.0}, "host_atoms_displaced_over_1_Å_at_the_start": {"C": 1, "W": 1}, "rise_in_the_cell's_pressure_on_insertion_GPa": 6.03, "estimated_change_at_a_relaxed_volume_eV": {"solution_energy": -0.49, "barrier": -0.51}, "at_the_top": {"neighbours": {"C": {"count": 1, "shortest_Å": 2.68, "mean_Å": 2.68}, "W": {"count": 9, "shortest_Å": 2.73, "mean_Å": 2.99}}, "charge_e": 0.15, "volume_Å³": 20.8, "moment_μB": 0.0}, "moving_most_across_the_top": "W, 3.0 Å from the guest", "at_the_end": {"neighbours": {"W": {"count": 12, "shortest_Å": 2.64, "mean_Å": 3.11}}, "charge_e": 0.03, "volume_Å³": 21.4, "moment_μB": 0.0}, "jump_Å": 2.0, "neighbours_left_behind": 6, "other_atoms_that_moved_over_1_Å": ["W 2.2", "C 1.1"], "band": [[0.0, 0.0], [0.1, 0.25], [0.2, -0.04], [0.3, 0.24], [0.4, 0.45], [0.5, 0.97], [0.7, 1.18], [1.0], [1.4, 1.33], [1.8, 1.23], [2.0, 1.07]], "band's_warnings": ["neb_end_point"], "moved_with_spin": false, "rise_in_the_cell's_pressure_from_start_to_top_GPa": 2.57}}, {"cell": 2, "solution_energy_eV": {"r²SCAN": 2.1, "PBEsol": 2.0, "RPBE": 1.99}, "barrier_eV": {"r²SCAN": 3.75, "PBEsol": 3.89, "RPBE": 3.57}, "top_over_the_element_eV": {"r²SCAN": 5.85, "PBEsol": 5.89, "RPBE": 5.56}, "end_over_start_eV": {"r²SCAN": 2.94, "PBEsol": 3.0, "RPBE": 2.84}, "log10_of_the_hop's_rate_per_s": {"100 °C": {"r²SCAN": -37.7, "PBEsol": -39.7, "RPBE": -35.4, "spread": 4.3}, "400 °C": {"r²SCAN": -14.9, "PBEsol": -16.0, "RPBE": -13.6, "spread": 2.4}}, "in_r²SCAN": {"start's_distance_from_the_void_Å": 1.0, "at_the_start": {"neighbours": {"W": {"count": 9, "shortest_Å": 2.71, "mean_Å": 3.04}}, "charge_e": -0.1, "volume_Å³": 22.6, "moment_μB": 0.0, "atoms_near": "W -0.22 1.00 -2.51; W -2.14 -1.55 0.87; W -1.64 1.40 1.93; W 2.39 0.07 1.76; W 2.43 0.81 -1.55; C 1.02 -2.54 -1.39; W 2.58 -1.70 -0.25; W -1.63 2.59 -0.77; C -0.51 -2.57 1.79; W 1.21 2.64 1.37; C 2.87 1.56 0.48; C 1.02 -0.82 3.08; C -2.38 1.09 -2.16; C -0.93 3.13 1.23; W 0.38 -3.49 0.24; C -3.26 0.13 1.45"}, "host_atoms_displaced_over_1_Å_at_the_start": {"C": 5, "W": 2}, "rise_in_the_cell's_pressure_on_insertion_GPa": 7.19, "estimated_change_at_a_relaxed_volume_eV": {"solution_energy": -0.7, "barrier": -0.44}, "at_the_top": {"neighbours": {"C": {"count": 1, "shortest_Å": 2.66, "mean_Å": 2.66}, "W": {"count": 9, "shortest_Å": 2.61, "mean_Å": 2.96}}, "charge_e": -0.21, "volume_Å³": 21.6, "moment_μB": 0.0}, "moving_most_across_the_top": "the guest", "at_the_end": {"neighbours": {"C": {"count": 1, "shortest_Å": 2.66, "mean_Å": 2.66}, "W": {"count": 10, "shortest_Å": 2.63, "mean_Å": 2.99}}, "charge_e": -0.07, "volume_Å³": 19.9, "moment_μB": 0.0}, "jump_Å": 2.95, "neighbours_left_behind": 5, "other_atoms_that_moved_over_1_Å": ["C 1.8", "C 1.7", "C 1.7", "W 1.4", "C 1.1", "W 1.0"], "band": [[0.0, 0.0], [0.2, 0.64], [0.3, 0.71], [0.3, 0.32], [0.4, 0.67], [0.5, 1.47], [0.9, 2.4], [1.6, 3.17], [2.2, 3.55], [2.8, 3.3], [3.0, 2.85]], "other_bands'_tops_eV": ["4.28"], "moved_with_spin": false, "rise_in_the_cell's_pressure_from_start_to_top_GPa": 1.98}}, {"cell": 3, "doubts": ["Some of these results are doubtful; see the notes after them."], "solution_energy_eV": {"PBEsol": 3.54, "RPBE": 3.95}, "barrier_eV": {"PBEsol": 2.14, "RPBE": 1.84}, "top_over_the_element_eV": {"PBEsol": 5.68, "RPBE": 5.79}, "end_over_start_eV": {"PBEsol": 1.59, "RPBE": 1.29}, "log10_of_the_hop's_rate_per_s": {"100 °C": {"r²SCAN": -13.3, "PBEsol": -16.0, "RPBE": -11.9, "spread": 4.1}, "400 °C": {"r²SCAN": -1.4, "PBEsol": -2.8, "RPBE": -0.6, "spread": 2.2}}, "in_r²SCAN": {"start's_distance_from_the_void_Å": 0.7, "at_the_start": {"neighbours": {"C": {"count": 1, "shortest_Å": 2.49, "mean_Å": 2.49}, "W": {"count": 11, "shortest_Å": 2.6, "mean_Å": 2.98}}, "charge_e": -0.08, "volume_Å³": 19.3, "moment_μB": 0.0}, "host_atoms_displaced_over_1_Å_at_the_start": {"C": 1}, "rise_in_the_cell's_pressure_on_insertion_GPa": 4.7, "estimated_change_at_a_relaxed_volume_eV": {"solution_energy": -0.3, "barrier": -0.36}, "at_the_top": {"neighbours": {"C": {"count": 1, "shortest_Å": 2.57, "mean_Å": 2.57}, "W": {"count": 9, "shortest_Å": 2.58, "mean_Å": 2.89}}, "charge_e": -0.1, "volume_Å³": 19.7, "moment_μB": 0.0}, "moving_most_across_the_top": "W, 4.0 Å from the guest", "at_the_end": {"neighbours": {"W": {"count": 9, "shortest_Å": 2.61, "mean_Å": 2.91}}, "charge_e": -0.07, "volume_Å³": 19.9, "moment_μB": 0.0}, "jump_Å": 2.88, "neighbours_left_behind": 8, "other_atoms_that_moved_over_1_Å": ["W 1.6", "C 1.3", "W 1.2", "C 1.2", "W 1.1"], "band": [[0.0, 0.0], [0.2, 0.72], [0.4, 1.23], [0.7, 1.5], [0.8, 1.89], [1.1, 1.93], [1.3, 1.9], [1.4, 2.1], [1.3, 1.68], [2.1, 1.79], [2.9, 1.43]], "other_bands'_tops_eV": ["3.48 (unfinished)"], "moved_with_spin": false, "rise_in_the_cell's_pressure_from_start_to_top_GPa": 2.23}, "notes_on_the_results": {"doubts": ["The motion across the top is chiefly that of other atoms, so the barrier of the hopping atom's own step may differ."]}}, {"cell": 3, "took_the_site_of_a_host_atom": "W", "doubts": ["Some of these results are doubtful; see the notes after them."], "solution_energy_eV": {"r²SCAN": 4.15, "PBEsol": 3.79, "RPBE": 4.01}, "barrier_eV": {"r²SCAN": 1.0, "PBEsol": 0.95, "RPBE": 0.89}, "top_over_the_element_eV": {"r²SCAN": 5.15, "PBEsol": 4.75, "RPBE": 4.9}, "end_over_start_eV": {"r²SCAN": -0.08, "PBEsol": 0.21, "RPBE": 0.05}, "log10_of_the_hop's_rate_per_s": {"100 °C": {"r²SCAN": -0.6, "PBEsol": 0.0, "RPBE": 0.9, "spread": 1.5}, "400 °C": {"r²SCAN": 5.7, "PBEsol": 6.0, "RPBE": 6.5, "spread": 0.8}}, "in_r²SCAN": {"start's_distance_from_the_void_Å": 2.4, "at_the_start": {"neighbours": {"C": {"count": 3, "shortest_Å": 2.52, "mean_Å": 2.58}, "W": {"count": 11, "shortest_Å": 2.76, "mean_Å": 3.09}}, "charge_e": 0.41, "volume_Å³": 18.8, "moment_μB": 0.0}, "host_atoms_displaced_over_1_Å_at_the_start": {"C": 1, "W": 1}, "rise_in_the_cell's_pressure_on_insertion_GPa": 5.54, "estimated_change_at_a_relaxed_volume_eV": {"solution_energy": -0.42, "barrier": -0.08}, "at_the_top": {"neighbours": {"C": {"count": 3, "shortest_Å": 2.47, "mean_Å": 2.58}, "W": {"count": 10, "shortest_Å": 2.86, "mean_Å": 3.14}}, "charge_e": 0.47, "volume_Å³": 20.2, "moment_μB": 0.0}, "moving_most_across_the_top": "W, 6.1 Å from the guest", "at_the_end": {"neighbours": {"C": {"count": 1, "shortest_Å": 2.61, "mean_Å": 2.61}, "W": {"count": 11, "shortest_Å": 2.69, "mean_Å": 3.1}}, "charge_e": 0.12, "volume_Å³": 20.7, "moment_μB": 0.0}, "jump_Å": 2.03, "neighbours_left_behind": 8, "other_atoms_that_moved_over_1_Å": ["W 1.9", "C 1.1", "W 1.0"], "band": [[0.0, 0.0], [0.1, 0.89], [0.2, 0.93], [0.2, 0.69], [0.2, 0.56], [0.1, 0.34], [0.1, 0.32], [0.2, 0.07], [0.6, 0.24], [1.4, 0.39], [2.0, 0.04]], "other_bands'_tops_eV": ["2.94 (unfinished)", "4.06 (unfinished)", "6.34 (unfinished)"], "moved_with_spin": false, "rise_in_the_cell's_pressure_from_start_to_top_GPa": 0.53}, "notes_on_the_results": {"doubts": ["The motion across the top is chiefly that of other atoms, so the barrier of the hopping atom's own step may differ."]}}], "run_times": ["a search for paths on the learned potential PET-MAD-S 1.6 (109 atoms): 3,844 s on 16 vCPUs (AMD EPYC).", "r²SCAN relaxations and elastic bands in our DFT code, for a guest in a void, 14 runs (109 atoms): 12 to 67 s each on one H100.", "searches for saddles and their ends with a learned potential, and not DFT, 7 runs (109 atoms): 9 to 49 s each on one shared H100.", "a search for paths on the learned potential PET-MAD-S 1.6, 5 runs (109 atoms): 899 to 1,543 s each on 4 vCPUs (AMD EPYC, Intel Xeon).", "searches for lower electronic states, and single points in r²SCAN, PBEsol and RPBE, in our DFT code, 6 runs (109 atoms): 77 to 85 s each on one H100.", "r²SCAN relaxation of an element's crystal in our DFT code (2 atoms): 18 s on 8 vCPUs (AMD EPYC).", "PBEsol relaxation of an element's crystal in our DFT code (2 atoms): 12 s on 8 vCPUs (AMD EPYC).", "RPBE relaxation of an element's crystal in our DFT code (2 atoms): 13 s on 8 vCPUs (AMD EPYC).", "searches for lower electronic states, and single points in r²SCAN, PBEsol and RPBE, in our DFT code, 3 runs (108 atoms): 27 to 38 s each on one H200."]}